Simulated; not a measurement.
{"property": "core-level binding energies and their shifts (XPS)", "surface": "Pt(111), with a quarter layer of O in fcc hollows (2×2)", "species": "SiMe3Cl (chlorotrimethylsilane), after a reaction on the surface. It is split into C3H9Si (bonded to the surface's O) and Cl (bonded to the surface's Pt). Within the adsorbate 1 Si–Cl bond opened.", "structure_from": "r²SCAN+rVV10 in our DFT code relaxed it, after a search with a learned potential. That search was for the whole adsorbate and met this product on the way, so other products may lie lower, and the barrier to it wasn't calculated. In that functional it lies at -1.35 eV from the clean slab and the free adsorbate.", "series": ["Core levels of the products of the adsorption of SiMe3Cl on metals with adsorbed O, changing the metal, with its usual cover of O"], "slab": "The slab was cut from the bulk crystal, with 4 atomic layers. The lowest 2 are held at the bulk's places. Here its cell has 64 Pt, 4 O, Si, 3 C, 9 H and Cl in all, on 1.07 nm², which makes 0.94 of the added species per nm².", "definition": "A binding energy is the energy that takes one electron out of that atom's core shell, with the other electrons relaxed and the nuclei held, as in the main line of an X-ray photoelectron spectrum (XPS). It counts from the Fermi level. For a shift from a gas, the clean face's work function is added. A shift is this line less the other, so that a positive one is a higher binding energy. Its initial-state part is the change in the depth of the shell's Kohn–Sham level without a hole, and its final-state part is the rest, which is negative where the hole is better screened. Satellites, multiplets and vibrations are left out.", "method": "Plane-wave PAW DFT in VASP 6.6.1, in r²SCAN, RPBE and PBEsol, all on that one structure, with a cutoff of 450 eV, real-space projectors, Gaussian smearing of 0.15 eV, a Γ-centred 3×3 mesh, and the Coulomb kernel cut off across the vacuum. The PAW files are Pt, O, Si_GW, C, H and Cl_GW. Each energy is the difference of two self-consistent total energies, with and without the hole (ΔSCF). The hole is spherical and has no spin, and the rest of the core is frozen. The runs have no spin. The electron goes to the Fermi level. Our own classical correction, for a charge and its mirror image with the calculated dipole, takes out the repulsion of the hole's periodic images. Charges are Bader's, from critic2, and count the hole's own. They're only a rough guide to a shift, since a hole makes its atom's basin swell, and the border between two atoms of one element moves easily. So a species' gain of Bader electrons overstates what the hole draws from the slab, most of all where its atom is bonded to the surface. A bond here is a distance within about 0.4 Å of the sum of two covalent radii. For H that is 0.3 Å, so a line's fragment may be named without an H that bridges to the surface.", "scale": "The calculation gives only differences, so each functional is made to match one measured line of each element, which no shift depends on: Si 2p3/2 at 107.1 eV in SiH4 gas (our estimate from the 107.3 eV that Ozaki et al., 2016 give for Si 2p, which we take for the doublet's centre); Cl 2p3/2 at 207.39 eV in HCl gas (as given by Beach, 1985); C 1s at 290.84 eV in CH4 gas (as given by Wang and Chong, 2025); Pt 4f7/2 at 71.07 eV from the Fermi level in platinum (as given by NIST Technical Note 1289); O 1s at 539.9 eV in H2O gas (as given by Ozaki et al., 2016).", "known_errors": "Our lab check was on faces of metals, clean and with atoms or small molecules. r²SCAN missed 19 measured shifts of the substrate's own top atoms by 0.07 eV on average, or 20% of their mean size (RPBE by 0.06 eV and PBEsol by 0.06 eV), and by 0.1 at most, and had the right sign in 15 of the 15 of 0.2 eV or more. It missed 34 binding energies by 0.20 eV on average, or 0.05% (RPBE by 0.26 eV and PBEsol by 0.27 eV), and by 0.7 at most. In a change of those from one species or surface to another it missed by 0.29 eV, or 23% of the changes' mean size. That met our own marks. It had no case like this one, with such a species on this sort of substrate, so these values' errors may be larger. On the molecules by which we chose the PAW files, r²SCAN's shifts differed on average from those of all-electron PySCF, whose whole core relaxes, by 0.18 eV for Si (7%; 6 molecules; 0.11 eV in the final-state part alone), 0.09 eV for Cl (3%; 7 molecules; 0.03 eV in the final-state part alone), 0.05 eV for C (1%; 10 molecules; 0.03 eV in the final-state part alone), 0.03 eV for Pt (2%; 3 molecules; 0.05 eV in the final-state part alone) and 0.03 eV for O (2%; 8 molecules; 0.05 eV in the final-state part alone). In tests on Al, Cu or Ru, a line moved by 0.02 eV on average and 0.07 at most with the holes twice as far apart, at the same coverage (6 holes, in PBEsol); by 0.01 eV on average and 0.02 at most with a finer k-mesh (6 holes, in PBEsol); by 0.04 eV on average and 0.14 at most with a cutoff of 600 eV and exact projectors (6 holes, in r²SCAN). At the top of a tall species the holes' distance moved one by 0.11 eV. No thicker slab of a metal was tested. No shift of a surface species from a free molecule was checked against measurements, and such a one also has the error of the face's vacuum level. The lines are for this coverage, and include the field of the species in the other cells. In three PBEsol tests outside metals, a quarter of the coverage moved a line by 0.14 to 0.37 eV, or 14 to 27% of the species' change to the vacuum level. A line also depends on its structure: bonds 0.02 Å shorter moved one molecule's Hf 4f by 0.22 eV.", "substrate": {"about": "Its own lines are of a hole in a supercell of 64 atoms of the bulk crystal, at the slab's calculated lattice. The scales' crystals have lattices of their own, so even a pure metal's line can differ a little from the one that sets its scale.", "binding_energy_eV": {"Pt 4f7/2": {"r²SCAN": 71.06, "RPBE": 71.06, "PBEsol": 71.06}}, "clean_face's_work_function_eV": {"r²SCAN": 5.87, "RPBE": 5.56, "PBEsol": 5.85}, "work_function_with_the_species_in_r²SCAN_eV": 5.32}, "lines": [{"line": "Si 2p3/2", "atom": "Si1", "which_is": "Si in C3H9Si, bonded to 3 C, and to O of the surface", "atoms_like_it_with_itself": 1, "bond_lengths_ang": {"C": [1.85, 1.85, 1.86], "surface O": [1.72]}, "height_over_the_clean_face's_outermost_heavy_atom_ang": 1.9, "binding_energy_eV": {"r²SCAN": 99.98, "RPBE": 100.06, "PBEsol": 99.98}, "shifts": [{"from": "free SiMe3Cl's Si bonded to 3 C and Cl", "eV": {"r²SCAN": -1.07, "RPBE": -1.19, "PBEsol": -1.07}, "initial-state_part_in_r²SCAN_eV": 0.69, "final-state_part_in_r²SCAN_eV": -1.76}], "in_r²SCAN": {"bader_charge_without_and_with_the_hole_e": [2.87, 2.2], "species'_gain_of_bader_electrons_with_the_hole": 0.46, "correction_for_the_hole's_images_already_included_eV": -0.11}}, {"line": "Cl 2p3/2", "atom": "Cl2", "which_is": "Cl, bonded to Pt of the surface", "atoms_like_it_with_itself": 1, "bond_lengths_ang": {"surface Pt": [2.31]}, "height_over_the_clean_face's_outermost_heavy_atom_ang": 1.1, "binding_energy_eV": {"r²SCAN": 196.78, "RPBE": 196.9, "PBEsol": 196.94}, "shifts": [{"from": "free SiMe3Cl's Cl bonded to Si", "eV": {"r²SCAN": -2.67, "RPBE": -2.8, "PBEsol": -2.53}, "initial-state_part_in_r²SCAN_eV": 0.62, "final-state_part_in_r²SCAN_eV": -3.29}], "in_r²SCAN": {"bader_charge_without_and_with_the_hole_e": [-0.41, 0.04], "species'_gain_of_bader_electrons_with_the_hole": 0.56, "correction_for_the_hole's_images_already_included_eV": -0.02}}, {"line": "C 1s", "atom": "C3", "which_is": "C in C3H9Si, bonded to 3 H and Si", "atoms_like_it_with_itself": 3, "bond_lengths_ang": {"H": [1.09, 1.09, 1.09], "Si": [1.85]}, "height_over_the_clean_face's_outermost_heavy_atom_ang": 2.5, "binding_energy_eV": {"r²SCAN": 283.17, "RPBE": 283.34, "PBEsol": 283.24}, "shifts": [{"from": "free SiMe3Cl's C bonded to 3 H and Si", "eV": {"r²SCAN": -1.11, "RPBE": -1.2, "PBEsol": -1.11}, "initial-state_part_in_r²SCAN_eV": 0.53, "final-state_part_in_r²SCAN_eV": -1.64}], "in_r²SCAN": {"bader_charge_without_and_with_the_hole_e": [-0.82, -1.42], "species'_gain_of_bader_electrons_with_the_hole": 0.3, "range_of_the_like_atoms'_initial-state_shifts_from_this_one_eV": [0.0, 0.09], "correction_for_the_hole's_images_already_included_eV": -0.2}}, {"line": "Pt 4f7/2", "atom": "Pt4", "which_is": "surface Pt bonded to 9 Pt, and to Cl of the species", "atoms_like_it_with_itself": 1, "bond_lengths_ang": {"Pt": "2.79 to 2.81", "species Cl": [2.31]}, "height_over_the_clean_face's_outermost_heavy_atom_ang": -1.2, "binding_energy_eV": {"r²SCAN": 71.26, "RPBE": 71.2, "PBEsol": 71.19}, "shifts": [{"from": "the substrate's own line", "eV": {"r²SCAN": 0.19, "RPBE": 0.14, "PBEsol": 0.13}, "initial-state_part_in_r²SCAN_eV": 0.04, "final-state_part_in_r²SCAN_eV": 0.15}], "in_r²SCAN": {"bader_charge_without_and_with_the_hole_e": [0.11, 0.13], "correction_for_the_hole's_images_already_included_eV": 0.0}}, {"line": "O 1s", "atom": "O5", "which_is": "surface O bonded to 3 Pt, and to Si of the species", "atoms_like_it_with_itself": 1, "bond_lengths_ang": {"Pt": [2.13, 2.17, 2.19], "species Si": [1.72]}, "height_over_the_clean_face's_outermost_heavy_atom_ang": 0.2, "binding_energy_eV": {"r²SCAN": 530.34, "RPBE": 530.41, "PBEsol": 530.61}, "in_r²SCAN": {"bader_charge_without_and_with_the_hole_e": [-1.18, -0.83], "correction_for_the_hole's_images_already_included_eV": -0.01}}], "agreement_of_the_functionals": {"shifts_whose_sign_they_agree_on": 4, "shifts_whose_sign_they_disagree_on": 0, "their_mean_span": "0.14 eV, or 11% of the shifts' mean size"}, "clean_face's_top_atoms'_binding_energies_in_r²SCAN_eV": ["O bonded to 3 Pt, 0.0 Å deep: 530.16", "Pt bonded to O and 9 Pt, 1.1 Å deep: 71.41", "Pt bonded to 9 Pt, 1.3 Å deep: 70.64", "Pt bonded to 12 Pt, 3.5 Å deep: 70.99"], "structure": {"about": "In Å, with z along the outward normal. The atoms with lines are numbered, and the rest of the species and the slab's nearest atoms follow.", "cell_ang": [[11.102, 0.0, 0.0], [-5.551, 9.615, 0.0], [0.0, 0.0, 22.0]], "atoms": ["Si1 0.00 0.00 0.00", "Cl2 -0.02 3.69 -0.74", "C3 1.58 0.75 0.62", "Pt4 -0.02 3.56 -3.04", "O5 -0.01 0.29 -1.70", "H 1.67 0.61 1.70", "H 2.43 0.26 0.14", "H 1.63 1.82 0.40", "C 0.02 -1.84 0.26", "H -0.87 -2.33 -0.17", "H 0.90 -2.31 -0.18", "H 0.03 -2.05 1.33", "C -1.58 0.73 0.63", "H -1.65 1.79 0.42", "H -2.43 0.22 0.16", "H -1.67 0.58 1.71", "Pt -0.03 -1.31 -3.10", "Pt 1.43 1.17 -3.05", "Pt -1.49 1.17 -3.06", "Pt -0.04 1.98 -5.34", "Pt 2.76 3.51 -2.99", "Pt 1.34 4.36 -5.34", "Pt -2.83 3.52 -3.00", "Pt -1.38 6.01 -3.00", "Pt 1.33 6.01 -3.02", "Pt -1.42 4.37 -5.34", "Pt -1.37 -3.63 -3.00", "Pt 1.32 -3.64 -3.03", "O 2.74 -4.44 -1.86", "O -2.79 -4.44 -1.86", "Pt -2.80 8.37 -3.13", "Pt -2.79 -1.25 -3.13"]}, "run_times": ["the ground state of a slab in VASP, in PBEsol and then RPBE and then r²SCAN (82 atoms): 2,045 s on 16 vCPUs (AMD EPYC).", "a core hole of a slab in VASP, in PBEsol and then RPBE and then r²SCAN, 5 runs (82 atoms): 1,891 to 2,209 s each on 16 vCPUs (AMD EPYC, Intel Xeon)."]}